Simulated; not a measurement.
{"formula": "ScNbGe", "space_group": "P4/nmm", "property": "magnetic moments under pressure", "method": {"name": "r²SCAN, from cells of slightly less and more volume with the shape and atoms relaxed, at 0 K", "program": "dft", "known_error": "In our tests of r²SCAN on three strongly magnetic metals, the net moment's fall with pressure was within 12% of the measured one in two of them, but three times too small in YFe₂, and in 29 crystals whose d ln m/d ln V was 1 or more, another meta-GGA found no magnetic order in half, and typically differed by a factor of two in the rest."}, "notes": ["The remaining notes are on the crystal's structure and ground state.", "r²SCAN can give a metal moments that are too large, or that the real one lacks, and can choose the wrong order."], "structure": {"origin_choice": 2, "cell": {"a": 3.91, "c": 7.463}, "sites": [["Sc", "2c", 0.25, 0.25, 0.3537], ["Nb", "2a", 0.75, 0.25, 0], ["Ge", "2c", 0.25, 0.25, 0.7371]], "relaxed_in": "r²SCAN", "starting_structure": "a calculated one from the Open Quantum Materials Database"}, "values": {"log_moment_slope_with_log_volume": 0.68, "hydrostatic_bulk_modulus_GPa": 120}, "ground_state": {"method": "r²SCAN", "program": "dft", "energy_above_hull_meV_per_atom": 0, "magnetic_order": "ferromagnetic"}, "notes_on_the_results": {"notes": ["With 2% less and more volume (steps of 0.02 in ln V), and the shape and atoms relaxed, in the same magnetic order, the pressure changes by +2.50 and −2.30 GPa, which is a bulk modulus of 120 GPa. Each 1% of volume changes a by 0.34% and c by 0.32%.", "The integral of the spin density's size, which is 0.23 μB per atom, changes by −1.43% when squeezed and by +1.28% when stretched, so d ln m/d ln V is 0.68. The net moment changes by −0.008 and +0.007 μB per formula unit."]}, "run_times": {"this_property": ["r²SCAN relaxation in a fixed cell, 5 runs (6 atoms, 810 k-points, spin-polarised): from 11 s (1 step) to 18 s (4 steps) on 16 vCPUs, summing to 74 s."]}}